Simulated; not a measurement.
{"formula": "Ni5Pt", "space_group": "P4/mmm", "property": "electric field gradients and quadrupole couplings", "method": {"name": "r²SCAN", "program": "our DFT code", "known_error": "These runs use our DFT code's usual PAW data, as the ground state did."}, "notes": ["The gradients are for atoms at rest. Vzz is the tensor's principal value of largest size. A coupling is the size of eQVzz/h, for the isotope's tabulated quadrupole moment Q (Stone, IAEA, INDC(NDS)-0833, 2021). A site's number counts its element's sites in the structure's order.", "Spin–orbit coupling is left out, which can move the gradients at and beside Pt. In our tests it moved some heavy elements' by next to nothing, and Bi's in Bi₂Se₃ by over half.", "We haven't compared a gradient at Pt with measurement, so the known error doesn't cover it.", "The gradients are those of the magnetic state, whose order, uneven filling of the orbitals or slight distortion can give a site a gradient or an asymmetry that the structure's symmetry forbids. Where it makes a site's atoms differ, the largest is given. An NQR line leaves out the hyperfine field of that order, which would split it.", "The remaining notes are on the crystal's structure and ground state.", "r²SCAN can give a metal moments that are too large, or that the real one lacks, and can choose the wrong order."], "caution": "Some of these results are doubtful; see the notes after them.", "values": {"sites": {"Ni1": {"Vzz_1e21_V_per_m2": -1.43, "asymmetry": 0.0, "isotope": "61Ni", "quadrupole_coupling_size_MHz": 5.6, "highest_NQR_line_MHz": 2.8}, "Ni2": {"Vzz_1e21_V_per_m2": 1.34, "asymmetry": 0.0, "isotope": "61Ni", "quadrupole_coupling_size_MHz": 5.24, "highest_NQR_line_MHz": 2.62}, "Ni3": {"Vzz_1e21_V_per_m2": -1.42, "asymmetry": 0.0, "isotope": "61Ni", "quadrupole_coupling_size_MHz": 5.57, "highest_NQR_line_MHz": 2.78}, "Pt": {"Vzz_1e21_V_per_m2": 8.76, "asymmetry": 0.0, "Vzz_axis": "along c"}}}, "structure": {"cell": {"a": 2.585, "c": 10.311}, "sites": [["Ni", "1a", 0, 0, 0], ["Ni", "2g", 0, 0, 0.3171], ["Ni", "2h", 0.5, 0.5, 0.1587], ["Pt", "1d", 0.5, 0.5, 0.5]], "relaxed_in": "r²SCAN", "starting_structure": "a calculated one from the Alexandria database"}, "ground_state": {"method": "r²SCAN", "program": "our DFT code", "energy_above_hull_meV_per_atom": 62, "magnetic_order": "ferromagnetic"}, "notes_on_the_results": {"notes": ["By Löwdin's projections in our DFT code, Pt's d orbitals hold 9.02 electrons, and dxy + dx²−y² − (dxz + dyz)/2 − dz² is −0.09, with z along the axis of Vzz. These counts move charge from anions to cations, so they compare only between sites with like neighbours, and to about 0.03 electron. A positive imbalance makes Vzz more positive, but uneven p orbitals, which aren't counted, often outweigh it.", "The gradient at Pt is what is left of large parts that cancel.", "The gradient at Ni1, Ni2 and Ni3 is less sure than the known error says. In our repeats of gradients over 0.3 × 10²¹ V/m² that passed our other checks, our DFT code's and VASP's sizes differed by over a quarter at 17 of 48 sites of Ni, against 4% of the sites of most other elements.", "At Ni1, Ni2 and Ni3, a coarser mesh of k-points may change the gradient by up to a quarter, or by 0.04 × 10²¹ V/m² where it is small.", "The remaining notes are on the crystal's structure and ground state.", "Another structure of this formula, one from Alexandria in space group Cmmm, lies 55 meV per atom below the crystal."]}, "run_times": {"this_property": ["Our DFT code, r²SCAN single point with electric field gradients (6 atoms, 5,760 k-points, spin-polarised): 25 s on 16 vCPUs (Intel Xeon).", "Our DFT code, r²SCAN single point with electric field gradients on a coarser k-mesh as a check (6 atoms, 2,592 k-points, spin-polarised): 2.1 min on 4 vCPUs (Intel Xeon).", "Our DFT code, r²SCAN single point (6 atoms, 1,568 k-points, spin-polarised): 2.0 min on 4 vCPUs (AMD EPYC).", "Together these used 23 vCPU-minutes."]}}